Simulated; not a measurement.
{"formula": "AgCoMnCl6", "space_group": "P-31c", "property": "magnetocrystalline anisotropy and orbital moments", "method": {"name": "r²SCAN with spin–orbit coupling, by second variation with a local stand-in for r²SCAN's exchange–correlation kernel in the spins' response", "program": "dft", "known_error": "On 20 ferromagnetic metals in our tests, given their measured structures and orders, it had the measured easy direction for 15 and the anisotropy constant within a factor of two for 10, but another order can reverse its sign."}, "notes": ["These values belong to the calculated collinear order, which may well not be the real one, and another order would have others.", "The finest k-mesh has 1,152 points, with 213 empty bands and a smearing of 0.1 eV.", "The remaining notes are on the crystal's structure and ground state.", "r²SCAN+U can choose the wrong magnetic order, or give one to a crystal that really has none."], "caution": "The crystal's structure or ground state is in some doubt; see the notes after the results.", "structure": {"cell": {"a": 6.254, "c": 11.624}, "sites": [["Ag", "2b", 0, 0, 0], ["Co", "2c", "1/3", "2/3", 0.25], ["Mn", "2d", "2/3", "1/3", 0.25], ["Cl", "12i", 0, 0.3493, 0.1323]], "relaxed_in": "r²SCAN+U (U = 2.3 eV on Co and 1.7 eV on Mn)", "starting_structure": "a calculated one from the Alexandria database"}, "values": {"anisotropy_constant_MJ_per_m3": null}, "ground_state": {"method": "r²SCAN+U", "program": "dft", "energy_above_hull_meV_per_atom": 26, "magnetic_order": "ferromagnetic", "kind_of_order_is_decided_in_this_method": false}, "notes_on_the_results": {"notes": ["None of the figures below is given as a value, since it is an oxide or a halide that comes out as a metal, which is often false and then spoils the anisotropy.", "Spin–orbit coupling is added to the collinear state by second variation. In r²SCAN the spin moments within atomic spheres are Ag −0.14, Co 2.60, Mn 4.04 μB. This calculation leaves out the U, so its moments and gap differ from the ground state's. The net spin moment gives μ₀M = 0.42 T. The magnetic atoms are taken to be those of Co and Mn.", "The easy axis comes out as c. Spins at right angles to it, along [1 −1 0], cost 0.167 meV per magnetic atom more, so K = 0.271 MJ/m³, to within about 0.001 from the k-points and their smearing.", "Orbital moments within atomic spheres, in second variation, with the spins along c and then along [1 −1 0], and positive where parallel to the atom's spin: Ag 0.031 and 0.029; Co 0.084 and 0.091; Mn −0.005 and −0.005 μB.", "The remaining notes are on the crystal's structure and ground state.", "The magnetic order is undecided, since the lowest states are too close to rank with confidence.", "The Co and Mn ions lie on a symmetry axis and, by a rough count from the net moment, may have their d level partly filled, and no run started from a Jahn–Teller distortion that alternates from ion to ion. So r²SCAN+U could have missed a gap that needs such a distortion, or an order of the orbitals or charges.", "The crystal comes out as a metal with its U, which suits insulators: a U favours moments, and an order of charges or orbitals that would open a gap can be missed."]}, "run_times": {"this_property": ["r²SCAN single point with force-theorem magnetic anisotropy, 2 runs (18 atoms, 144 k-points, spin-polarised): 39 s and 6.0 min (1,152-point k-mesh for the non-self-consistent bands) on 16 vCPUs (AMD EPYC).", "pymatgen, Ewald sums of magnetic dipoles: 1 s on 4 vCPUs (AMD EPYC).", "Together these used 1.8 vCPU-hours."]}}